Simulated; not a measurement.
{"formula": "PbZrO3", "space_group": "Cm", "property": "lattice thermal conductivity", "of": {"temperature_K": 600}, "method": {"name": "the phonons' Boltzmann equation with three-phonon, four-phonon and isotope scattering, and wave-like tunnelling between branches, on forces from r²SCAN", "program": "The DFT code, phono3py 4.13 and FourPhonon 1.3, with our own scripts for the force constants", "known_error": "In our tests near 300 K, some in PBEsol, crystals that were too anharmonic for this method or had imaginary modes came out at 0.3 to 4 times the measured value."}, "notes": ["The crystal is taken as perfectly ordered, and any mixing of its elements on one kind of site, as in a solid solution, would usually lower the conductivity, and greatly if their masses differ widely.", "An element's sites are numbered in the order in which the structure lists them.", "Wavevectors q are in the reciprocal axes of the conventional cell.", "The vibrations are calculated without spin–orbit coupling, which can shift them with such heavy atoms.", "The remaining notes are on the crystal's structure and ground state.", "The gap in r²SCAN is typically 20 to 30% too narrow, by our tests.", "With spin–orbit coupling a gap in r²SCAN is usually too narrow, so it needn't be nearer the real one than the gap without."], "caution": "Some of these results are doubtful; see the notes after them.", "values": {"conductivity_W_per_m_K": null}, "structure": {"cell": {"a": 8.39, "b": 8.267, "c": 4.203, "beta": 90.6}, "sites": [["Pb", "2a", 0, 0, 0], ["Pb", "2a", 0.4837, 0, 0.9485], ["Zr", "4b", 0.2133, 0.2505, 0.5209], ["O", "2a", 0.1613, 0, 0.5526], ["O", "2a", 0.7129, 0, 0.5795], ["O", "4b", 0.1873, 0.233, 0.0392], ["O", "4b", 0.4516, 0.2193, 0.5635]], "relaxed_in": "r²SCAN", "starting_structure": "a calculated one from the Materials Project"}, "ground_state": {"method": "r²SCAN", "program": "dft", "energy_above_hull_meV_per_atom": 38, "magnetic_order": "none"}, "notes_on_the_results": {"notes": ["The conductivity isn't settled, since at 600 K the calculated widths of its phonons are on average 35.0% of their frequencies, counting none as over 100%, and we trust this perturbation theory only up to 8%. Without four-phonon scattering, whose calculated rates are unsure once they are so high, the mean width would be 20.4%. The fitted force constants give no imaginary phonon.", "The solution itself came to 0.99 W/(m K), as a mean over directions. That and the figures below may be far off, and count as no values. In our tests, crystals that were too anharmonic mostly came out at 0.4 to 0.9 times their measured conductivities, but CuI at 4 times. The force constants were fitted to the forces in 142 randomly displaced supercells, with Born charges found by perturbation theory with r²SCAN.", "By direction, the solution came to 0.88 W/(m K) along a, 1.13 along b and 0.96 along c.", "The heat capacity is 2.70 MJ/(m³ K). In displacements as large as classical thermal motion's, the cubic forces are 22% of the harmonic ones. The strongest bonds set that figure, which says little of a loosely held atom. Over all the modes, most of which carry little heat, the phonons' widths are on average 35.0% of their frequencies, and would be 20.4% without four-phonon scattering. Four-phonon collisions make 37% of the scattering of those that carry the heat.", "Half of the heat is carried by phonons below 180 cm⁻¹, and nine tenths below 522, in a spectrum that reaches 786. Half is carried by free paths of over 0.21 nm, in modes that hold 11% of the heat capacity. Half is carried by phonons that are faster than 1.9 km/s, and half by those that live longer than 0.12 ps. These medians follow whichever modes still carry the heat, so more scattering can raise them.", "By frequency, in steps of 100 cm⁻¹ from zero, the shares of the heat are 24, 32, 22, 5, 5, 4, 1 and 7%. By branch, counted from the lowest at each wavevector, the first 6 carry 4, 7, 2, 4, 5 and 2%, and the other 24 together 77%.", "These are the 8 modes with the largest shares of the heat on this mesh of 770 wavevectors, each with its number of equivalent wavevectors, its frequency, speed and lifetime, and their joint share: branch 2 at q = (0, 0, 1/11), ×2, 20 cm⁻¹, 2.6 km/s, 2.7 ps, 1.4%; branch 1 at q = (0, 1/7, 0), ×2, 16 cm⁻¹, 2.8 km/s, 2.3 ps, 1.0%; branch 4 at q = (1/5, 0, 0), ×2, 38 cm⁻¹, 3.7 km/s, 0.65 ps, 0.8%; branch 2 at q = (0, 1/7, 1/11), ×4, 25 cm⁻¹, 2.5 km/s, 0.97 ps, 0.8%; branch 4 at q = (0, 0, 1/11), ×2, 37 cm⁻¹, 4.4 km/s, 0.47 ps, 0.8%; branch 3 at q = (0, 1/7, 0), ×2, 29 cm⁻¹, 4.1 km/s, 0.69 ps, 0.7%; branch 2 at q = (0, 1/7, 0), ×2, 17 cm⁻¹, 2.8 km/s, 1.4 ps, 0.6%; branch 10 at q = (0, 6/7, 5/11), ×4, 153 cm⁻¹, 3.5 km/s, 0.51 ps, 0.6%. The modes nearest Γ also stand for the longer waves that the mesh misses, so their shares, and those of the lowest frequencies, depend on the mesh. The four-phonon rates are sampled at random, so the lifetime and share of a mode that is scattered mostly that way can be far off.", "It would be 17% higher without four-phonon scattering, the same with one isotope of each element, and the same by relaxation times, which treat every collision as resisting the flow. Tunnelling between modes gives 82% of it, or 0.81 W/(m K), which is left out of the shares of the heat above. In grains of 100 nm, whose walls scatter every phonon, it is 0.99 W/(m K), or 100% as much. That includes 0.82 W/(m K) of tunnelling, which was calculated again with the walls' scattering added to the modes' widths. Of the heat in those grains, tunnelling aside, half is carried below 181 cm⁻¹ and nine tenths below 523, and the lowest three branches carry 12%. With tunnelling, the conductivity within such a grain is 0.88 W/(m K) along a, 1.13 along b and 0.95 along c. Tunnelling isn't calculated again for the mean values without four-phonon scattering and with one isotope of each element, but is held at 0.81 W/(m K).", "By the fitted force constants, the lowest optical mode at Γ is 17 cm⁻¹, moving the atoms mostly along b, with 60% of its kinetic energy on Pb (58% on Pb2), 29% on O (17% on O3) and 11% on Zr; and the lowest mode of the waves that double the cell, at q = (1, 0, 1/2), is 22 cm⁻¹, with 77% of its kinetic energy on Pb (51% on Pb1 and 26% on Pb2) and 19% on O. Under 40 cm⁻¹ the fit can be off by tens of cm⁻¹, and can hide a weak instability. A mode can be low because its atoms are heavy, so these shares needn't show which atom is held most loosely.", "At 600 K its phonons are strongly damped. Heat then also shifts their frequencies, which is left out, and can change the value by a third or more.", "In its harmonic spectrum, by frozen waves, a mode at Γ or on the zone's boundary is too soft, beside the calculation's noise, to be sure of its frequency or that it's real.", "The remaining notes are on the crystal's structure and ground state.", "The crystal's relaxation began in space group Pm with 20 atoms in the primitive cell, and ended within 0.03 Å of the higher symmetry of space group Cm."]}, "run_times": {"this_property": ["Drawing of randomly displaced supercells: 2 s on 4 vCPUs (AMD EPYC).", "r²SCAN single point, 118 runs: from 10 s (40 atoms, 4 k-points) to 35 s (50 atoms, 6 k-points) on 4 vCPUs (AMD EPYC), summing to 36 min.", "r²SCAN single point, 28 runs: from 7 s to 11 s (both of those: 50 atoms, 9 k-points) on 16 vCPUs (AMD EPYC), summing to 4.2 min.", "r²SCAN DFPT permittivity and Born charges with their ground state (10 atoms, 64 k-points, further k-points of its own for the field's response): 16 s on 16 vCPUs (AMD EPYC).", "phono3py and FourPhonon, phonon Boltzmann transport with three-phonon scattering and randomly sampled four-phonon processes, after a fit of force constants to given forces (10 atoms, 770 three-phonon q-points): 6.5 min on 16 vCPUs (Intel Xeon).", "Together these used 5.3 vCPU-hours."]}}